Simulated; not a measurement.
{"formula": "Y2Mg", "space_group": "Pnma", "property": "Bader charges", "method": {"name": "r²SCAN, with Bader's analysis of the density", "program": "our DFT code", "known_error": "In our tests on over 100 crystals, our DFT code's and VASP's mean charges of an element differed by 0.01 e in the median, and by about 0.3 e at most, in perchlorates, where our DFT code's match a calculation with all the electrons."}, "notes": ["Sites are numbered by element in the order of the structure's list, and are given only where an element's atoms differ by 0.05 e or more.", "A Bader charge is not an oxidation state: in a salt it's usually smaller, and in an alloy it also counts how the atoms share the space.", "Our own script averages the atoms' charges, and gives any maximum of the density on a bond between two like atoms of a non-metal or metalloid to those atoms.", "Electrons between the atoms, as in an electride, count as an atom's unless the density has a maximum there."], "caution": "The crystal's structure or ground state is in some doubt; see the notes after the results.", "structure": {"cell": {"a": 6.8, "b": 5.388, "c": 9.778}, "sites": [["Y", "4c", 0.0308, 0.25, 0.2113], ["Y", "4c", 0.1784, 0.25, 0.5671], ["Mg", "4c", 0.2, 0.25, 0.8977]], "relaxed_in": "r²SCAN", "starting_structure": "a calculated one from the Open Quantum Materials Database"}, "values": {"mean_charges_e": {"Y": 0.75, "Mg": -1.51}, "charges_of_unlike_sites_e": {"Y1": 0.69, "Y2": 0.82}, "mean_basin_volumes_Å3": {"Y": 26.3, "Mg": 37.0}}, "ground_state": {"method": "r²SCAN", "program": "our DFT code", "energy_above_hull_meV_per_atom": 41, "magnetic_order": "ferromagnetic", "kind_of_order_is_decided_in_this_method": false}, "notes_on_the_results": {"notes": ["The remaining notes are on the crystal's structure and ground state.", "Another structure of this formula, one from the Materials Project in space group Cmcm, lies 32 meV per atom below the crystal.", "The magnetic order is undecided, since a rougher run with opposed spins, which are slight within the atomic spheres, ended near or below parallel spins and wasn't followed up. DFT often gives a metal weak moments that the real one lacks, so this one's may not be real."]}, "run_times": {"this_property": ["Our DFT code, r²SCAN single point with Bader charges (12 atoms, 240 k-points, spin-polarised): 74 s on 16 vCPUs (Intel Xeon)."]}}